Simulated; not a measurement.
{"title": "Selective deposition: binding and first reactions of aniline on 4H-SiC(0001), with one OH on each top Si atom", "notation": "A star marks what is bound to the surface.", "series": [{"series": "Selective deposition: aniline on each surface", "what_changes": "the surface"}, {"series": "Selective deposition: each inhibitor on 4H-SiC(0001), with one OH on each top Si atom", "what_changes": "the inhibitor"}], "method": {"slab": "The slab was cut from the bulk crystal, with 4 bilayers and an H-capped back. The lowest bilayer and its H are held. The best arrangements from annealing with the learned potential PET-MAD-S were at most 0.01 eV lower in DFT. For this record DFT relaxed all but the 36 held atoms of the slab's 132 (Si₄₈C₄₈H₂₄O₁₂), in a periodic cell of 10.65 by 10.65 Å at 120° (0.98 nm²) that is 32.5 Å high.", "dft": "Plane-wave PAW DFT, with a cutoff of 540 eV (around which the plane waves fade out), the Γ point alone, Gaussian smearing of 0.01 eV and a dipole correction. Each gas is one molecule in a box, at the same cutoff. Structures were converged on r²SCAN+rVV10's own forces, to 0.03 eV/Å unless a doubt says otherwise, by our optimiser, in which a learned potential only chooses the next point. Each energy is then a single point with a search for lower electronic states, magnetic ones included. The values in HSE06-D3(BJ), optB88-vdW, rev-vdW-DF2 and ωB97M-V are such single points on r²SCAN+rVV10's structures, and not those methods' own minima or saddles.", "search_for_poses": "Poses of the whole molecule were proposed by the learned potential PET-MAD-S 1.6.0 and another learned potential, from 240 starts and by brief heating. DFT relaxed 6 of the lowest. The bound state is the lowest that stayed whole, of those and of the reactions' own starts, and a lower one may exist.", "search_for_reactions": "The sorts of reaction were chosen by rule, from the molecule's groups and the face's sites. Each was searched with the potential PET-MAD (PET-MAD-S 1.6, learned from r²SCAN without spin), with D3(BJ) added, from many docked starts at a few sites of each kind and from the lowest poses, by climbing from half-made bonds and by driving them. A second search with a learned potential proposed further paths. DFT followed the likeliest paths of the likeliest sorts, going by their tops and by how firmly their products are held. A product is its own path's, and a lower one may lie at another site. A saddle has a negative curvature in DFT, and was followed down on both sides. No barrier was searched for between the gas, the bound state and a path's own start, unless its outcome or doubts say so. A lower path, or another reaction altogether, may exist.", "warnings": "The optimiser's points go through the program's interface for dynamics, which can warn of a trajectory's energy whenever the search jumps to an unrelated structure. A real change of electronic state at a given structure shows against its single point, and is then listed as a doubt.", "states": "All of these are r²SCAN+rVV10's, unless a key names another method. An atom's number is its place in the cell, and a bonded neighbour is any atom within about 1.3 times the sum of the covalent radii, which at a saddle can be a mere contact. Energies count from the surface before the step, with any arriving gas far away. An imaginary wavenumber is from DFT's curvature along a direction that the optimiser's model gave, so its size is a lower limit. A slab's gap and edges are those of the whole thin slab at its k-points, surface states and underside included, so they aren't the material's own. Where a molecule has no bound empty level, its LUMO is a state of its box. The dipole is the whole cell's, and is positive where its positive end is on top. Positions are those of the molecule and the atoms that hold it, with the vacuum along +z."}, "known_errors": ["This method's transition states missed our check against measurements: r²SCAN+rVV10 put 18 of 19, mostly of small molecules on silicon and metals, lower against the gas than experiments do, and was off by 0.38 eV on average (76% of their mean size, or 3.7 decades in a rate at 250 °C), and rev-vdW-DF2 by 0.30 eV (59%). A second check judged r²SCAN+rVV10's mean errors by pass marks that we fixed beforehand. Its measurements are mostly of small molecules, and its desorptions mostly of weakly bound ones, near 200 K. The 55 free-energy barriers to desorption from metals were 22% off, mostly too high, which passes, but is no better than guessing one value for all (rev-vdW-DF2 was 30% off, mostly too low, and misses). Without Au and Ag r²SCAN+rVV10's error is 32%, which would miss. The 31 on bare oxides and graphite were 18% off, which passes (rev-vdW-DF2 was 29% off, and misses). The 20 prefactors of desorption were 1.5 decades off, mostly too high, which only just passes, but is no better than guessing one value for all. The 16 free-energy barriers to a first reaction on metals were 26% off, mostly too low, which misses (rev-vdW-DF2 was 26% off, mostly too low, and misses). The 14 free-energy barriers to a layer's decomposition on metals were 51% off, mostly too high, which misses, and is no better than guessing one value for all (rev-vdW-DF2 was 50% off, and misses). The worst was four times too high, in a perfect layer that left its fragments no free site, and 3 more layers gave no value. The 10 chances that a precursor reacts at a collision were 4.2 decades off, too high in 8, which misses, and is no better than guessing one value for all (rev-vdW-DF2 was 4.0 decades off, too high in 8, and misses). About half of those references are our estimates from the dose that saturates a face, whereas the calculation is for its best site. The 12 chances that H₂ or CH₄ reacts at a collision with a metal were 1.6 decades off, too high in 12, which passes (rev-vdW-DF2 was 1.0 decades off, too high in 10, and passes). The 43 full layers' densities were 27% off, which misses. On metals the outcome was right for 42 of 43 molecules that react on heating, and 18 of 27 that leave whole, which misses. Another 5 of its slowest cases hadn't ended. No rate was checked for a precursor of Mo, Ru or Hf, on a native oxide, or for any precursor on a layer.", "In r²SCAN+rVV10, 39 bound states moved by 0.02 eV on average (1% of the binding), and by 0.2 eV at most. The tops of 34 fastest reactions moved by 0.11 eV (11% of the barrier): four were lower by 0.1 to 0.5 eV, and three were higher, the worst by 0.8 and 1.2 eV. Once a slower reaction's top fell by 0.5 eV, which made it the fastest. Both searches share their potentials and their rules for sites, so they can miss the same path.", "Outside the rates, energies are electronic ones, extrapolated to no smearing, with no zero-point, thermal or entropy terms and no spin–orbit coupling. They hold for this slab and coverage, and the slab's size wasn't varied for this case.", "The face is one ideal slab, without steps, defects or impurities other than any that its description names, and it carries one such molecule in each cell.", "These are calculated steps on ideal slabs, and no forecast of whether or where a film grows, even where the methods agree. A rule that we built on such steps called 22 of 50 published cases of selective deposition rightly (44%), where always saying “no selectivity” gets 25."], "doubts": ["The full, ordered layer is an idealised ending. It ends on a hexagonally stacked bilayer, which is one of this polytype's two sorts of terrace."], "binding": {"value": {"quantity": "adsorption energy, which is negative where it binds. With its sign turned it's the barrier to desorption, if none lies in the way of adsorption", "eV": {"r²SCAN+rVV10": -0.64, "HSE06-D3(BJ)": -0.64, "optB88-vdW": -0.74, "rev-vdW-DF2": -0.55, "ωB97M-V": -0.67}, "agreement": "The slab's 5 methods with dispersion agree on the sign, and span 0.19 eV, or 30% of r²SCAN+rVV10's value."}, "relaxed_poses_above_the_lowest_in_r²SCAN+rVV10_eV": "0.00, 0.00, 0.00, 0.03, 0.04, 0.06. These are the relaxations' own energies, before any search for a lower magnetic state.", "held_by": "1 hydrogen bond between its N and the face's H", "shortest_distances_Å": {"its N to the face's H": 1.82}, "states": {"the surface alone": {"bonded_neighbours_Å": {"H128": "O127 0.97", "H130": "O129 0.97"}, "bader_charges_e": {"H128": 0.63, "H130": 0.63}, "gap_eV": {"r²SCAN+rVV10": 2.78, "HSE06-D3(BJ)": 3.37}, "band_edges_from_the_vacuum_eV": {"r²SCAN+rVV10": {"highest_filled": -5.78, "lowest_empty": -3.0}, "HSE06-D3(BJ)": {"highest_filled": -6.28, "lowest_empty": -2.91}}, "dipole_e_Å": -0.86}, "the free molecule": {"bonded_neighbours_Å": {"N133": "H140 1.01, H141 1.01, C134 1.39", "C135": "H142 1.08, C136 1.39, C134 1.40"}, "bader_charges_e": {"N133": -1.15, "C135": -0.02}, "homo_lumo_gap_eV": {"r²SCAN+rVV10": 4.29, "HSE06-D3(BJ)": 5.05}}, "the bound molecule": {"bonded_neighbours_Å": {"H128": "O127 0.99", "H130": "O129 0.97", "N133": "H140 1.01, H141 1.01, C134 1.40", "C135": "H142 1.08, C136 1.39, C134 1.40"}, "bader_charges_e": {"H128": 0.64, "H130": 0.62, "N133": -1.15, "C135": -0.03, "sum over the atoms from the gas": 0.08}, "gap_eV": {"r²SCAN+rVV10": 2.78, "HSE06-D3(BJ)": 3.37}, "dipole_e_Å": -0.6}}, "vibrations": {"method": "r²SCAN+rVV10, harmonic, with imaginary wavenumbers written as negative", "moving_atoms": "C6H8N", "zero_point_energy_less_the_reactants_eV": 0.03, "wavenumbers_per_cm": [3643, 3535, 3184, 3171, 3165, 3163, 3153, 3146, 1642, 1635, 1617, 1526, 1494, 1374, 1361, 1290, 1196, 1177, 1135, 1072, 1048, 1016, 1005, 994, 975, 896, 838, 831, 782, 763, 713, 638, 631, 539, 507, 421, 407, 343, 243, 132, 91, 69, 51, 35, 26]}, "positions_Å": "O127 5.58 21.48 16.90; H128 4.85 21.49 17.57; O129 5.50 24.57 16.90; H130 4.70 24.39 17.42; N133 4.14 21.76 19.22; C134 4.74 22.96 19.63; C135 4.02 24.15 19.69; C136 4.66 25.35 19.96; C137 6.03 25.38 20.19; C138 6.75 24.19 20.15; C139 6.12 22.99 19.87; H140 3.14 21.80 19.09; H141 4.43 20.93 19.72; H142 2.95 24.13 19.50; H143 4.08 26.26 19.99; H144 6.53 26.32 20.40; H145 7.82 24.20 20.32; H146 6.70 22.07 19.81"}, "reactions": [{"sort": "condensation of its N–H with the face's O–H group", "equation": "OH* + aniline → NHPh* + H₂O", "reacting_bonds": {"where_the_path's_search_began": "in place of an OH bonded to one Si", "bonds_to_form": ["H140–O125", "Si93–N133"], "bonds_to_break": ["N133–H140", "Si93–O125"]}, "outcome": "One saddle was found on the path. At the path's start the molecule had already made a five-fold adduct with the face. Driven back in DFT, that met no clear barrier. The product has a lower form, which a learned potential found and DFT relaxed, and the way to it wasn't calculated.", "doubts": ["Some of these results are doubtful; see the notes after them."], "values": [{"quantity": "barrier, from the bound molecule to the highest saddle", "eV": {"r²SCAN+rVV10": 3.31, "HSE06-D3(BJ)": 3.2, "optB88-vdW": 3.37, "rev-vdW-DF2": 3.19, "ωB97M-V": 3.4}, "agreement": "The slab's 5 methods with dispersion span 0.21 eV, or 6% of r²SCAN+rVV10's value."}, {"quantity": "energy of the highest saddle, from the reactants apart", "eV": {"r²SCAN+rVV10": 2.68, "HSE06-D3(BJ)": 2.56, "optB88-vdW": 2.63, "rev-vdW-DF2": 2.64, "ωB97M-V": 2.73}, "agreement": "The slab's 5 methods with dispersion agree on the sign, and span 0.17 eV, or 6% of r²SCAN+rVV10's value."}, {"quantity": "reaction energy with all the products on the surface, from the reactants apart", "eV": {"r²SCAN+rVV10": 0.7, "HSE06-D3(BJ)": 0.59, "optB88-vdW": 0.61, "rev-vdW-DF2": 0.72, "ωB97M-V": 0.66}, "agreement": "The slab's 5 methods with dispersion agree on the sign, and span 0.13 eV, or 19% of r²SCAN+rVV10's value."}, {"quantity": "reaction energy with the by-product in the gas, from the reactants apart", "eV": {"r²SCAN+rVV10": 1.3, "HSE06-D3(BJ)": 1.12, "optB88-vdW": 1.18, "rev-vdW-DF2": 1.27, "ωB97M-V": 1.17}, "agreement": "The slab's 5 methods with dispersion agree on the sign, and span 0.18 eV, or 14% of r²SCAN+rVV10's value."}, {"quantity": "the same, with the product in its settled form", "eV": {"r²SCAN+rVV10": 1.18, "HSE06-D3(BJ)": 1.02, "optB88-vdW": 1.08, "rev-vdW-DF2": 1.17, "ωB97M-V": 1.05}, "agreement": "The slab's 5 methods with dispersion agree on the sign, and span 0.16 eV, or 14% of r²SCAN+rVV10's value."}, {"quantity": "desorption energy of the by-product, which includes the surface's relaxation afterwards, with no barrier searched for", "eV": {"r²SCAN+rVV10": 0.6, "HSE06-D3(BJ)": 0.54, "optB88-vdW": 0.57, "rev-vdW-DF2": 0.54, "ωB97M-V": 0.51}, "agreement": "The slab's 5 methods with dispersion agree on the sign, and span 0.09 eV, or 15% of r²SCAN+rVV10's value."}], "states": [{"state": "the path's start", "is": "a minimum", "energy_eV": 1.59, "lengths_Å": {"H140–O125": 3.17, "Si93–N133": 2.13, "N133–H140": 1.03, "Si93–O125": 1.79}, "bonded_neighbours_Å": {"Si93": "O125 1.79, C74 1.92, C81 1.92, C78 2.01, N133 2.13", "O125": "H126 0.99, Si93 1.79, Si92 1.95", "N133": "H141 1.02, H140 1.03, C134 1.44, Si93 2.13", "H140": "N133 1.03"}, "bader_charges_e": {"Si93": 2.93, "O125": -1.52, "N133": -1.31, "H140": 0.48, "sum over the atoms from the gas": 0.05}, "gap_eV": {"r²SCAN+rVV10": 2.74, "HSE06-D3(BJ)": 3.33}, "dipole_e_Å": -0.47, "other_bonds_since_the_reactants": "Si92–O125 formed"}, {"state": "the saddle", "is": "a saddle", "energy_eV": 2.68, "lengths_Å": {"H140–O125": 1.07, "Si93–N133": 1.83, "N133–H140": 1.39, "Si93–O125": 2.8}, "angles_deg": {"N133–H140–O125": 162, "Si93–O125–H140": 49, "H140–N133–Si93": 88, "O125–Si93–N133": 59}, "imaginary_wavenumber_per_cm": 101, "bonded_neighbours_Å": {"Si93": "N133 1.83, C78 1.87, C74 1.89, C81 1.91", "O125": "H126 1.00, H140 1.07, Si92 1.99", "N133": "H141 1.02, C134 1.44, Si93 1.83", "H140": "O125 1.07"}, "bader_charges_e": {"Si93": 2.94, "O125": -1.4, "N133": -1.54, "H140": 0.61}, "gap_eV": {"r²SCAN+rVV10": 2.69, "HSE06-D3(BJ)": 3.25}, "dipole_e_Å": -0.79, "other_bonds_since_the_reactants": "Si92–O125 formed"}, {"state": "the path's end", "is": "a minimum", "energy_eV": 0.7, "lengths_Å": {"H140–O125": 0.97, "Si93–N133": 1.74, "N133–H140": 2.94, "Si93–O125": 4.56}, "bonded_neighbours_Å": {"Si93": "N133 1.74, C74 1.90, C81 1.90, C78 1.91", "O125": "H140 0.97, H126 0.98", "N133": "H141 1.02, C134 1.42, Si93 1.74", "H140": "O125 0.97"}, "bader_charges_e": {"Si93": 2.97, "O125": -1.19, "N133": -1.59, "H140": 0.59}, "gap_eV": {"r²SCAN+rVV10": 2.45, "HSE06-D3(BJ)": 3.01}, "dipole_e_Å": -0.92}, {"state": "the surface after the step", "is": "a minimum", "lengths_Å": {"Si93–N133": 1.75}, "bonded_neighbours_Å": {"Si93": "N133 1.75, C74 1.90, C81 1.90, C78 1.91", "N133": "H141 1.02, C134 1.43, Si93 1.75"}, "bader_charges_e": {"Si93": 2.96, "N133": -1.59}, "gap_eV": {"r²SCAN+rVV10": 2.25, "HSE06-D3(BJ)": 2.79}, "band_edges_from_the_vacuum_eV": {"r²SCAN+rVV10": {"highest_filled": -5.49, "lowest_empty": -3.24}, "HSE06-D3(BJ)": {"highest_filled": -5.94, "lowest_empty": -3.15}}, "dipole_e_Å": -0.99}, {"state": "the leaving gas", "is": "a molecule of H₂O", "lengths_Å": {"H140–O125": 0.96}, "bonded_neighbours_Å": {"O125": "H140 0.96, H126 0.96", "H140": "O125 0.96"}, "bader_charges_e": {"O125": -1.13, "H140": 0.57}, "homo_lumo_gap_eV": {"r²SCAN+rVV10": 7.22, "HSE06-D3(BJ)": 7.97}}, {"state": "the settled product", "bonded_neighbours_Å": {"Si93": "N133 1.73, C81 1.89, C78 1.90, C74 1.91", "N133": "H141 1.02, C134 1.42, Si93 1.73"}, "bader_charges_e": {"Si93": 2.97, "N133": -1.61}, "gap_eV": {"r²SCAN+rVV10": 2.39, "HSE06-D3(BJ)": 2.95}, "dipole_e_Å": -0.9}], "positions_Å": {"the saddle": "C74 -0.89 7.68 14.75; C78 -0.90 10.79 14.67; C81 1.76 9.23 14.81; Si92 2.66 7.69 15.55; Si93 -0.06 9.27 15.37; O125 1.37 7.55 17.06; H126 0.83 6.74 17.28; N133 0.00 9.56 17.17; C134 -0.73 9.41 18.41; C135 -1.05 8.16 18.94; C136 -1.65 8.06 20.19; C137 -1.92 9.19 20.94; C138 -1.57 10.44 20.43; C139 -0.98 10.55 19.18; H140 0.86 8.47 17.27; H141 0.46 10.47 17.24; H142 -0.87 7.27 18.37; H143 -1.90 7.08 20.57; H144 -2.38 9.11 21.92; H145 -1.76 11.34 21.01; H146 -0.72 11.52 18.79", "the surface after the step": "C74 -0.89 7.68 14.74; C78 -0.88 10.75 14.71; C81 1.78 9.24 14.69; Si93 0.01 9.21 15.40; N133 0.36 9.22 17.12; C134 -0.28 9.26 18.40; C135 -0.90 8.14 18.96; C136 -1.44 8.20 20.23; C137 -1.34 9.36 21.00; C138 -0.67 10.45 20.47; C139 -0.15 10.40 19.19; H141 1.17 9.84 17.20; H142 -0.95 7.23 18.39; H143 -1.93 7.32 20.64; H144 -1.76 9.40 22.00; H145 -0.56 11.36 21.06; H146 0.35 11.27 18.78"}, "notes_on_the_results": {"doubts": ["Its top has no imaginary vibration among the atoms that were moved, so it's very flat, or needs more of the face to move.", "The path's start lies 1.59 eV above the reactants apart. No path up to it was converged, so a higher saddle may lie there."]}}], "rates": {"about": "Rates are by transition-state theory, from each named method's energies on r²SCAN+rVV10's structures, with a value for each temperature. The spread is the range of the methods' logarithms. rev-vdW-DF2 and optB88-vdW are close kin, so their agreement shows little. Gases are ideal, with their translation, rigid rotation, symmetry number and spin. Calculated vibrations are r²SCAN+rVV10's harmonic ones, of the whole molecule and of the surface's light atoms that it engages. A small imaginary one counts as real, and any under 50 cm⁻¹ is raised to that. Estimated vibrations come from a rule of ours, which turns a gas's rigid motions into soft vibrations and is fitted to calculated ones, so their prefactors are only typical ones. On 919 calculated states, most of them outside that fit, it misses the free energy's thermal part by 12% on average (about 13-fold in a rate at 280 °C), and by far more with bulky ligands, so it's shifted to match a like calculated state where there is one. Every site is taken to cover 0.2 nm², to match the calculated one, to ignore its neighbours and to trap each molecule that strikes it while it's empty. Desorption follows from that by detailed balance. “At once” marks a constant over kT/h, about 10¹³ s⁻¹, where this theory fails and no spread is given. A reaction's rate is how fast an unreacted site is converted for good, if that were its only reaction. A product can fall back until its by-product leaves, or until a further step uses it up, which is assumed to take a second. Only the time that a site spends unreacted is counted, so a rate can exceed that step's. The rate includes the wait for a molecule, so it can't exceed the collisions, and methods that all reach that limit may still differ on the barrier. Tunnelling, other conformers and a weakly bound molecule's free gliding are left out, so the spread isn't the whole error. These are single steps on an ideal face, and not rates of growth.", "celsius": [150, 250, 350, 450], "gas_pressure_Pa": 10, "log10_collisions_with_a_site_per_second": [4.4, 4.4, 4.3, 4.3], "the_whole_molecule": {"vibrations": "calculated", "entropy_of_adsorption_J_per_mol_K_at_250_C_and_1_bar": -169, "desorption": {"log10_prefactor_per_second_at_250_C": 17.0, "arrhenius_activation_energy_eV_at_250_C": {"r²SCAN+rVV10": 0.54, "rev-vdW-DF2": 0.45, "optB88-vdW": 0.64, "HSE06-D3(BJ)": 0.54, "ωB97M-V": 0.57}, "log10_rate_constant_per_second": {"r²SCAN+rVV10": [10.6, 11.9, 12.7, "at once"], "rev-vdW-DF2": [11.6, 12.6, "at once", "at once"], "optB88-vdW": [9.4, 10.9, 11.8, 12.5], "HSE06-D3(BJ)": [10.6, 11.9, 12.7, "at once"], "ωB97M-V": [10.2, 11.5, 12.4, 13.0], "spread": [2.2, 1.7, null, null]}}, "log10_share_of_sites_taken_if_it_did_not_react": {"r²SCAN+rVV10": [-6.2, -7.5, -8.3, -8.9], "rev-vdW-DF2": [-7.2, -8.3, -9.0, -9.5], "optB88-vdW": [-5.0, -6.5, -7.5, -8.2], "HSE06-D3(BJ)": [-6.2, -7.5, -8.3, -8.9], "ωB97M-V": [-5.8, -7.1, -8.0, -8.7], "spread": [2.2, 1.8, 1.5, 1.3]}}, "reactions": [{"equation": "OH* + aniline → NHPh* + H₂O", "vibrations": "calculated and estimated", "over_its_transition_state_from_the_bound_molecule": {"log10_prefactor_per_second_at_250_C": 12.7, "arrhenius_activation_energy_eV_at_250_C": {"r²SCAN+rVV10": 3.37, "rev-vdW-DF2": 3.25, "optB88-vdW": 3.43, "HSE06-D3(BJ)": 3.26, "ωB97M-V": 3.46}, "log10_rate_constant_per_second": {"r²SCAN+rVV10": [-27.5, -19.8, -14.6, -10.8], "rev-vdW-DF2": [-26.0, -18.6, -13.6, -9.9], "optB88-vdW": [-28.1, -20.3, -15.0, -11.2], "HSE06-D3(BJ)": [-26.1, -18.7, -13.7, -10.0], "ωB97M-V": [-28.5, -20.7, -15.3, -11.4], "spread": [2.5, 2.1, 1.7, 1.5]}}, "log10_reverse_rate_constant_per_second": {"r²SCAN+rVV10": [-10.8, -6.2, -3.0, -0.7], "rev-vdW-DF2": [-10.0, -5.5, -2.5, -0.2], "optB88-vdW": [-11.3, -6.5, -3.3, -1.0], "HSE06-D3(BJ)": [-10.7, -6.1, -3.0, -0.7], "ωB97M-V": [-11.9, -7.1, -3.8, -1.4], "spread": [1.9, 1.6, 1.3, 1.2]}, "desorption_of_its_by_product": {"log10_prefactor_per_second_at_250_C": 16.5, "arrhenius_activation_energy_eV_at_250_C": {"r²SCAN+rVV10": 0.51, "rev-vdW-DF2": 0.45, "optB88-vdW": 0.48, "HSE06-D3(BJ)": 0.44, "ωB97M-V": 0.41}, "log10_rate_constant_per_second": {"r²SCAN+rVV10": [10.4, 11.6, 12.4, 12.9], "rev-vdW-DF2": [11.2, 12.2, 12.9, "at once"], "optB88-vdW": [10.8, 11.9, 12.6, 13.1], "HSE06-D3(BJ)": [11.2, 12.2, 12.9, "at once"], "ωB97M-V": [11.5, 12.5, "at once", "at once"], "spread": [1.1, 0.9, null, null]}}, "log10_chance_that_a_colliding_molecule_reacts_before_it_leaves": {"r²SCAN+rVV10": [-38.1, -31.7, -27.2, -24.0], "rev-vdW-DF2": [-37.6, -31.3, -26.9, -23.8], "optB88-vdW": [-37.5, -31.2, -26.9, -23.7], "HSE06-D3(BJ)": [-36.7, -30.6, -26.3, -23.2], "ωB97M-V": [-38.7, -32.2, -27.7, -24.4], "spread": [2.0, 1.6, 1.4, 1.2]}, "log10_rate_per_site_per_second": {"r²SCAN+rVV10": [-33.7, -27.3, -22.9, -19.7], "rev-vdW-DF2": [-33.2, -26.9, -22.6, -19.4], "optB88-vdW": [-33.1, -26.8, -22.5, -19.4], "HSE06-D3(BJ)": [-32.3, -26.2, -22.0, -18.9], "ωB97M-V": [-34.3, -27.8, -23.4, -20.1], "spread": [2.0, 1.6, 1.4, 1.2]}}]}, "run_times": ["placing of the adsorbate's starts, by geometry alone: 4 s on 4 vCPUs (AMD EPYC).", "relaxations with a learned potential, and not DFT, 2 runs (146 atoms): 2 to 41 s each on one shared H100.", "anneals by molecular dynamics, and relaxations with a learned potential, and not DFT, 2 runs (143 to 146 atoms): 54 to 84 s each on one shared H100.", "search for poses with the learned potential PET-MAD-S 1.6.0 and D3 (146 atoms): 2,293 s on 16 vCPUs (AMD EPYC).", "r²SCAN+rVV10 relaxation, with the learned potential PET-MAD choosing the steps, 11 runs (132 to 146 atoms): 39 to 190 s each on 16 vCPUs (AMD EPYC, Intel Xeon).", "r²SCAN+rVV10 single point, with a search for lower electronic states, 9 runs (132 to 146 atoms): 53 to 194 s each on 16 vCPUs (AMD EPYC, Intel Xeon).", "r²SCAN+rVV10 relaxation of a molecule in the DFT code, with the learned potential PET-MAD choosing the steps, 2 runs (3 to 14 atoms): 25 to 61 s each on 8 vCPUs (AMD EPYC, Intel Xeon).", "r²SCAN+rVV10 single point of a molecule in the DFT code, with a search for lower electronic states, 2 runs (3 to 14 atoms): 20 to 39 s each on 8 vCPUs (AMD EPYC).", "search for the step's paths with the learned potential PET-MAD and D3(BJ) (146 atoms): 9,687 s on 16 vCPUs (AMD EPYC).", "first guesses at the step's saddles with the learned potential PET-MAD and D3(BJ) (146 atoms): 1,022 s on 16 vCPUs (AMD EPYC).", "searches for saddles and their ends with a learned potential, and not DFT, 3 runs (146 atoms): 62 to 840 s each on one shared H100.", "turning groups about their bonds, with no energies: 5 s on 4 vCPUs (AMD EPYC).", "checks of the proposed structures with the learned potential PET-MAD and D3(BJ) (146 atoms): 865 s on 8 vCPUs (AMD EPYC).", "r²SCAN+rVV10 search for saddles and their ends in the DFT code, with the learned potential PET-MAD choosing the steps (146 atoms): 640 s on 32 vCPUs (AMD EPYC).", "rev-vdW-DF2 single point, with a search for lower electronic states, 3 runs (132 to 146 atoms): 31 to 81 s each on 16 vCPUs (AMD EPYC, Intel Xeon).", "optB88-vdW single point, with a search for lower electronic states, 3 runs (132 to 146 atoms): 33 to 83 s each on 16 vCPUs (AMD EPYC, Intel Xeon).", "HSE06-D3(BJ) single point, with a search for lower electronic states, 3 runs (132 to 146 atoms): 134 to 374 s each on 16 vCPUs (AMD EPYC, Intel Xeon).", "ωB97M-V single point, with a search for lower electronic states, 3 runs (132 to 146 atoms): 464 to 1,323 s each on 16 vCPUs (AMD EPYC, Intel Xeon).", "rev-vdW-DF2 single point of a molecule in the DFT code, with a search for lower electronic states, 2 runs (3 to 14 atoms): 12 to 20 s each on 8 vCPUs (AMD EPYC, Intel Xeon).", "optB88-vdW single point of a molecule in the DFT code, with a search for lower electronic states, 2 runs (3 to 14 atoms): 12 to 19 s each on 8 vCPUs (AMD EPYC, Intel Xeon).", "HSE06-D3(BJ) single point of a molecule in the DFT code, with a search for lower electronic states, 2 runs (3 to 14 atoms): 13 to 25 s each on 8 vCPUs (AMD EPYC, Intel Xeon).", "ωB97M-V single point of a molecule in the DFT code, with a search for lower electronic states, 2 runs (3 to 14 atoms): 40 to 59 s each on 8 vCPUs (AMD EPYC, Intel Xeon).", "rev-vdW-DF2 single points on 4 structures in the DFT code, with a search for lower electronic states (146 atoms): 167 s on 16 vCPUs (AMD EPYC).", "optB88-vdW single points on 4 structures in the DFT code, with a search for lower electronic states (146 atoms): 210 s on 16 vCPUs (Intel Xeon).", "HSE06-D3(BJ) single points on 4 structures in the DFT code, with a search for lower electronic states (146 atoms): 1,219 s on 16 vCPUs (Intel Xeon).", "ωB97M-V single points on 4 structures in the DFT code, with a search for lower electronic states (146 atoms): 1,747 s on 16 vCPUs (AMD EPYC).", "r²SCAN+rVV10 force constants by finite differences in the DFT code, 12 runs (132 to 146 atoms): 61 to 2,217 s each on 16 vCPUs (AMD EPYC, Intel Xeon).", "r²SCAN+rVV10 force constants by finite differences in the DFT code, 2 runs (3 to 14 atoms): 119 to 373 s each on 8 vCPUs (AMD EPYC, Intel Xeon).", "r²SCAN+rVV10 search for saddles and their ends in the DFT code, with the learned potential PET-MAD choosing the steps (146 atoms): 227 s on 16 vCPUs (Intel Xeon)."]}